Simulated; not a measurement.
{"formula": "CaSiAs2", "space_group": "I-42d", "property": "electric field gradients and quadrupole couplings", "method": {"name": "r²SCAN", "program": "dft", "known_error": "In our tests on 74 crystals, 83 quadrupole couplings of various elements lay typically 10% from the measured ones, and within 25% four times in five, though small ones can be far off."}, "notes": ["The gradients are for atoms at rest. Vzz is the tensor's principal value of largest size. A coupling is the size of eQVzz/h, for the isotope's tabulated quadrupole moment Q (Stone, IAEA, INDC(NDS)-0833, 2021).", "The remaining notes are on the crystal's structure and ground state.", "The gap in r²SCAN is typically 20 to 30% too narrow, by our tests."], "structure": {"cell": {"a": 6.816, "c": 8.319}, "sites": [["Ca", "4a", 0, 0, 0], ["Si", "4b", 0, 0, 0.5], ["As", "8d", 0.322, 0.25, 0.125]], "relaxed_in": "r²SCAN", "starting_structure": "a calculated one from the Alexandria database"}, "values": {"sites": {"Ca": {"Vzz_1e21_V_per_m2": 3.41, "asymmetry": 0.0, "isotope": "43Ca", "quadrupole_coupling_size_MHz": 3.37, "highest_NQR_line_MHz": 0.722}, "Si": {"Vzz_1e21_V_per_m2": 2.24, "asymmetry": 0.0}, "As": {"Vzz_1e21_V_per_m2": 13.2, "asymmetry": 0.79, "Vzz_axis": "at 32° to its shortest bond (to Si)", "isotope": "75As", "quadrupole_coupling_size_MHz": 99.0, "highest_NQR_line_MHz": 54.4}}}, "ground_state": {"method": "r²SCAN", "program": "dft", "energy_above_hull_meV_per_atom": 73, "magnetic_order": "none"}, "notes_on_the_results": {"notes": ["By Löwdin's projections, As's p orbital along the axis of Vzz holds 1.06 electrons, and the two across it 1.43 each on average. These counts move charge from anions to cations, so they compare only between sites with like neighbours, and to about 0.03 electron. In our tests such counts followed large changes of a gradient, but not always those of about 10%."]}, "run_times": {"this_property": ["r²SCAN single point with electric field gradients (8 atoms, 192 k-points): 11 s on 4 vCPUs (AMD EPYC).", "r²SCAN single point (8 atoms, 192 k-points): 15 s on 4 vCPUs (AMD EPYC).", "Together these used 1.7 vCPU-minutes."]}}